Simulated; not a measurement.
{"formula": "ZnGaAl", "space_group": "Amm2", "property": "orbital make-up of the electronic states", "method": {"name": "r²SCAN, with Löwdin's projections of the states", "program": "our DFT code", "known_error": "In our tests on 61 crystals, our DFT code and VASP agreed within 0.05 eV on a centre and 1 point on a share nine times in ten, but another choice of orbitals often changes a share by 10 to 60% of itself, and typically moves a centre by 0.1 eV, or by 0.3 for an early metal's d and 0.7 for a metal's p."}, "notes": ["Our DFT code projects the states on free atoms' orbitals, made orthogonal by Löwdin's method, and our own script averages over energy, so counts and shares are approximate.", "A shell's centre is the mean energy of the middle 80% of its filled states, over all its element's atoms, and its marks are the means around their 10% and 90% points. Its count includes its share of the bonds, so a formally empty shell has one too.", "In our tests against measurement (in arXiv:1505.05245 and arXiv:2007.11150), r²SCAN put the d states of Zn and Cd 1.6 to 3.2 eV too high.", "Energies are from the Fermi level, and states are counted down to −17 eV. A shell may have gaps between its marks, so its centre is a mean and needn't be a level. Weight in a distant band can pull a mark far out, and the centre too.", "Densities of states are of both spins, and are converged to about 5%, except beside narrow peaks and in dips. Those at the Fermi level are averaged over about 0.1 eV, so beside a steep edge they take in its tail.", "The rest of the states lies in shells that aren't named, such as most elements' outer s, or in no orbital, as between the atoms. Most metals' empty p shells aren't projected on, so their neighbours' counts and shares take in part of that weight."], "values": {"filled_shells": {"Zn 3d": {"electrons_per_atom": 9.9, "centre_eV": -7.89, "lower_mark_eV": -8.3, "upper_mark_eV": -7.5}, "Ga 4s": {"electrons_per_atom": 1.3, "centre_eV": -5.89, "lower_mark_eV": -10.4, "upper_mark_eV": -1.4}, "Ga 4p": {"electrons_per_atom": 2.3, "centre_eV": -4.14, "lower_mark_eV": -9.1, "upper_mark_eV": -0.7}, "Al 3p": {"electrons_per_atom": 2.4, "centre_eV": -4.7, "lower_mark_eV": -9.3, "upper_mark_eV": -1.0}}, "states_at_the_fermi_level_per_eV_per_atom": 0.33, "mean_states_per_eV_per_atom_in_ranges_from_the_fermi_level": {"−1.5 to 0 eV": 0.3, "−0.3 to 0 eV": 0.31, "0 to 0.3 eV": 0.34, "0 to 1.5 eV": 0.35}, "shares_at_the_fermi_level_percent": {"Ga 4p": 34, "Al 3p": 23, "Ga 4s": 9, "Zn 3d": 1, "the rest": 32}, "states_at_the_fermi_level_per_eV_per_atom_of_its_element": {"Zn 3d": 0.011, "Ga 4s": 0.093, "Ga 4p": 0.34, "Al 3p": 0.22}}, "structure": {"cell": {"a": 2.845, "b": 2.896, "c": 11.868}, "sites": [["Zn", "2a", 0, 0, 0], ["Ga", "2a", 0, 0, 0.3156], ["Al", "2b", 0.5, 0, 0.6521]], "relaxed_in": "r²SCAN", "starting_structure": "a calculated one from the Alexandria database"}, "ground_state": {"method": "r²SCAN", "program": "our DFT code", "energy_above_hull_meV_per_atom": 59, "magnetic_order": "none"}, "notes_on_the_results": {"notes": ["Within 1.5 eV of the Fermi level the density of states, per eV and atom and averaged over about 0.1 eV, is highest (0.36) at +1.30 eV. Within 1.5 eV of the Fermi level it is lowest (0.29) at −0.35 eV."]}, "run_times": {"this_property": ["Our DFT code, r²SCAN single point with density of states (3 atoms, 2,028 k-points, 23×23×23 k-mesh for the density of states): 20 s on 16 vCPUs (Intel Xeon)."]}}